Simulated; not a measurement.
{"formula": "ZrFe4P2", "space_group": "P4_2/mnm", "property": "relaxed structure and formation energy", "method": {"name": "r²SCAN", "program": "dft", "known_error": "On magnetic metals in our tests, it missed measured formation enthalpies by 0.08 eV per atom and volumes by 2% on average. Its competing phases and elements may have used any of our builds. Put on one zero, their energies agreed within 0.13 meV per atom in nine of ten, but about one magnetic run in fifty ended in another state."}, "notes": ["A learned potential took the relaxation's first steps, and DFT finished it. No distortion of lower symmetry was looked for, except any that an order of spins or orbitals brings, so the crystal may be unstable against one.", "The hull is built from a list of measured and predicted phases of these elements, in the same method. Most of those were relaxed by a learned potential and then loosely by DFT, which in a few left the potential's cell as it was.", "In our tests the cohesive energies of 22 transition metals missed by 0.4 eV per atom on average, and a compound carries its elements' errors in proportion.", "The states at the Fermi level are averaged over about 0.1 eV.", "The formation energy is relative to ω-Zr (lower in r²SCAN than its usual form), ferromagnetic bcc Fe and black P (measured enthalpies usually start from red P or else from white P, which lies higher).", "Our list of phases has no other structure of this formula, so none was compared.", "r²SCAN puts the magnetic metals Cr, Fe and Co too low in energy beside many of their compounds, so one that has been made can seem unstable, most of all where that element is among its competing phases. In our tests, the formation energies of CoSb, Co₂P, Zr₂Co, HfCo₂, FeGe, FeSi and Cr₃Si lay about 0.1 to 0.2 eV per atom above measured ones, but those of Pt's alloys with Cr or Fe (CrPt₃, FePt, FePt₃ and Fe₃Pt) lay about as far below.", "r²SCAN can give a metal moments that are too large, or that the real one lacks, and can choose the wrong order."], "values": {"formation_energy_eV_per_atom": -0.618, "energy_above_hull_meV_per_atom": 0, "cohesive_energy_eV_per_atom": 5.06, "band_gap_eV": 0.0, "states_at_fermi_level_per_eV_per_atom": 0.54, "unenhanced_sommerfeld_coefficient_mJ_per_K2_per_mol_of_atoms": 1.28, "density_g_per_cm3": 6.96, "volume_Å3_per_atom": 12.84, "magnetic_order": "ferromagnetic", "kind_of_order_is_decided_in_this_method": true, "net_moment_μB_per_formula_unit": 9.37, "dimensions_of_bonding": 3, "is_polar": false, "nearest_neighbours_Å": {"Fe–P": 2.3, "Zr–P": 2.78}, "neighbours": {"Zr": "6 P (4 at 2.78 and 2 at 2.87 Å), 12 Fe (8 at 3.07 and 4 at 3.09 Å) and 2 Zr at 3.64 Å [ZrP₆ octahedron, angles 82 to 98°]", "Fe": "3 P (1 at 2.30 and 2 at 2.32 Å), 6 Fe (1 at 2.49, 4 at 2.57 and 1 at 2.58 Å) and 3 Zr (2 at 3.07 and 1 at 3.09 Å)", "P": "6 Fe (2 at 2.30 and 4 at 2.32 Å) and 3 Zr (2 at 2.78 and 1 at 2.87 Å)"}, "lowest_mixture_of_other_formulas": [{"formula": "ZrFe5P3", "space_group": "P2_1/m", "share_of_atoms": 0.643, "formation_energy_eV_per_atom": -0.606, "structure_is_from": "our own calculations"}, {"formula": "Fe", "share_of_atoms": 0.214}, {"formula": "ZrP", "space_group": "P6_3/mmc", "share_of_atoms": 0.143, "formation_energy_eV_per_atom": -1.557, "structure_is_from": "the Materials Project"}], "energy_above_that_mixture_meV_per_atom": -7}, "structure": {"cell": {"a": 7.029, "c": 3.637}, "sites": [["Zr", "2a", 0, 0, 0], ["Fe", "8i", 0.1598, 0.5898, 0], ["P", "4f", 0.289, 0.289, 0]], "relaxed_in": "r²SCAN", "before_relaxation": {"source": "a calculated one from the Materials Project", "space_group": "P4_2/mnm", "cell": {"a": 6.887, "c": 3.635}, "sites": [["Zr", "2a", 0, 0, 0], ["Fe", "8i", 0.1581, 0.5865, 0], ["P", "4f", 0.283, 0.283, 0]]}}, "notes_on_the_results": {"notes": ["Through its 6 P, Zr shares edges with 2 Zr and 12 Fe, and corners with 8 Zr (Zr–P–Zr 139°) and 12 Fe. Through its 3 P, Fe shares edges with 3 Zr and 1 Fe, and corners with 3 Zr and 13 Fe (Fe–P–Fe 68 to 143°).", "The relaxed crystal is itself among the listed phases, one from the Materials Project, and the Materials Project or the COD lists a sample in its space group."]}, "run_times": {"relaxation_and_ground_state": ["r²SCAN single point, 22 runs: from 5 s (14 atoms, 252 k-points, light settings) to 2.5 min (28 atoms, 160 k-points, spin-polarised, light settings) on 4 vCPUs, summing to 22 min.", "r²SCAN single point (56 atoms, 4×4×4 k-mesh, spin-polarised, light settings): 4 s on one H100 GPU.", "r²SCAN relaxation, 2 runs (14 atoms, spin-polarised): 36 s (275 k-points, 3 steps) and 52 s (216 k-points, 7 steps) on 4 vCPUs (Intel Xeon 6975P-C).", "r²SCAN relaxation, 3 runs (spin-polarised): from 11 s (14 atoms, 216 k-points, 7 steps) to 3.5 min (56 atoms, 75 k-points, 6 steps) on 16 vCPUs (AMD EPYC), summing to 4.6 min.", "r²SCAN single point (14 atoms, 72 k-points, spin-polarised): 10 s on 4 vCPUs (AMD EPYC).", "r²SCAN relaxation, 2 runs (14 atoms, spin-polarised): 18 s (216 k-points, 4 steps) and 19 s (275 k-points, 7 steps) on 16 vCPUs (AMD EPYC).", "r²SCAN single point with band energies (14 atoms, 450 k-points, bands at 138 k-points, spin-polarised): 48 s on 4 vCPUs (AMD EPYC 9R45).", "Together these used 3.0 vCPU-hours and 4 s of an H100."]}}